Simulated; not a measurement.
{"formula": "CsH", "space_group": "Fm-3m", "property": "relaxed structure and ground state", "method": {"name": "r²SCAN+D3", "program": "dft", "in_general": "The crystal is relaxed with density functional theory in a plane-wave PAW code, using r²SCAN+D3, with spin. That is r²SCAN, a meta-GGA functional, with the D3(BJ) correction for dispersion forces. DFT starts from a learned potential's guess (PET-MAD or PET-OMat) where that lies near the starting structure, and from the starting structure too where the guess goes far. A few collinear magnetic orders are tried wherever a moment survives, and the relaxation keeps the starting symmetry unless such an order lowers it. All this is at 0 K, for perfectly ordered crystals, without zero-point energy, spin–orbit coupling or a Hubbard U. D3 adds an attraction between pairs of atoms, whose strength goes by their elements and their numbers of neighbours. It is used with Becke–Johnson damping and without its three-body term. D4 has one, but its pair terms differ too, since they depend on charges and have other fitted numbers. In the binding between layers, chains or molecules, that difference outweighed the triples in about half of 38 crystals that we compared. For some elements the pairs' strength can change abruptly with the number of neighbours, which put steps of up to 75 meV per atom in the energies of their measured crystals as we scaled the cells. Such steps turned up with Cr, Mn, Fe, Co, Ni, Ge, Mo, Tc, Ru, Pd, In, Sn, W, Re, Tl and Pb, though seldom with some of them."}, "structure": {"cell": {"a": 6.321}, "sites": [["Cs", "4a", 0, 0, 0], ["H", "4b", 0.5, 0.5, 0.5]], "relaxed_in": "r²SCAN+D3", "starting_structure": "a measured one from the Crystallography Open Database", "before_relaxation": {"space_group": "Fm-3m", "cell": {"a": 6.376}, "sites": [["Cs", "4a", 0, 0, 0], ["H", "4b", 0.5, 0.5, 0.5]]}}, "values": {"volume_Å3_per_atom": 31.57, "density_g_per_cm3": 3.52, "formation_energy_eV_per_atom": -0.292, "band_gap_eV": 2.65, "least_direct_gap_eV": 2.65, "magnetic_order": "none"}, "measured": ["Measured at an unlisted temperature: a = 6.376 Å (Wyckoff, Crystal Structures, volume 1, 1963; COD 9008622). The relaxed volume is 2.6% smaller."], "notes_on_the_results": {"notes": ["Relaxed CsH: space group Fm-3m, 2 atoms in the primitive cell, 31.57 Å³ per atom, 3.52 g/cm³", "Neighbours: Cs has 6 H at 3.16 Å [CsH₆ octahedron]. H has 6 Cs at 3.16 Å.", "Formation energy: −0.292 eV per atom, from bcc Cs (space group Im-3m) and H₂ molecules.", "Magnetism: no moments survive from a start with parallel spins.", "Band gap (r²SCAN+D3): 2.65 eV, direct, at L."]}, "run_times": {"this_calculation": ["r²SCAN+D3 single point, 2 runs (2 atoms): 1 s (9×9×9 k-mesh) and 5 s (5×5×5 k-mesh, spin-polarised) on 4 vCPUs (AMD EPYC).", "r²SCAN+D3 relaxation (2 atoms, 5×5×5 k-mesh, 4 steps): 2 s on 4 vCPUs (AMD EPYC).", "r²SCAN+D3 single point with band energies, 3 runs (2 atoms, 5×5×5 k-mesh): from 1 s (bands at 48 k-points) to 1 s (bands at 7 k-points) on 4 vCPUs (AMD EPYC), summing to 3 s.", "s-dftd3, D3 dispersion energies at several volumes (2 atoms): 1 s on 4 vCPUs (AMD EPYC).", "Together these used 48 vCPU-seconds."]}}